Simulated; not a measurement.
{"film": "amorphous In–Ga–Zn oxide (In:Ga:Zn = 1:3:6)", "defect": "two H in an oxygen vacancy", "series": "Pairs of H in oxygen vacancies in amorphous In–Ga–Zn oxide (In:Ga:Zn = 1:3:6), from site to site", "method": "Plane-wave PAW DFT in our DFT code, at the one k-point (¼, ¼, ¼) and at the film's own fixed lattice. r²SCAN found the structures, with the middle of a smooth cutoff at 330 eV in the searches and then at 540 eV. HSE06, DD-PBE0 and HISS are single points at those structures, at 510 eV. DD-PBE0 has 1/ε∞ = 0.288 of exact exchange, by the film's calculated ε∞, and HISS is a double range-separated hybrid. An even number of electrons was relaxed without spin, and then tested for a lower magnetic state in r²SCAN, but in the hybrids only at saddles with a narrow gap. \"HSE06, relaxed\" is no single point, but has each structure converged again in HSE06. At each charge DFT relaxed starting structures about the site, and for a full shell that stayed there a learned potential proposed more. The lowest form at the site was taken, which needn't be the lowest in the cell. Where hops were searched, it then settled, step by step, into any lower minimum that it reaches with its electrons kept, either over less than 0.2 eV or, if that minimum is no hop away, by a way no higher than its lowest hop. Values are for the settled form unless they say otherwise. At charge 0 only forms with both H on metals were searched, and others may lie lower. At +2, which was searched less widely, the pair is H₂, or one H on metal with a hydroxyl near it. A formation energy has the Fermi level at the conduction edge, counts O from ½O₂ and H from ½H₂ at rest, and has Kumagai and Oba's correction for a charge's images. A level (q/q′) is the Fermi level at which those charges tie. Levels are counted from the same method's conduction edge in the perfect cell, with its atoms at rest, so a negative one is in the gap and a positive one in the band. That edge is at Γ, from a 2×2×2 mesh. Electrons that spread over more than a quarter of the atoms are the band's, and give no value. Atoms' shares and charges, lengths and harmonic wavenumbers are r²SCAN's. A free energy adds the ideal gas and three modes for each atom that comes or goes, and no other change in the film's vibrations or edges. To see whether the glass itself had relaxed, each full shell's form was undone, with any missing O put back in the best of up to 25 holes. A form one hop away wasn't, and may include such a gain. It's the end of one of the lowest few hops, and others may end lower. In, Ga and Zn count as bonded to O within 2.65, 2.35 and 2.5 Å, and to H within 2.45, 2.2 and 2.25. A bond to O is broken or made if it passes that by 0.15 Å on both sides. Coordinates are in Å from the O, the vacant site, the H or the middle of two H.", "film's_making": "The film is modelled by 8 cubic, periodic and stoichiometric cells of 154 atoms, with no surface and no hydrogen of their own. A learned potential cooled each from a melt, at 10 K/ps from 1,900 to 700 K, at no pressure. r²SCAN relaxed the cells to zero pressure, though a cube keeps a shear stress of about 1 GPa, and aged them: it put a vacancy (neutral, and +2) or a proton at each O, or a hydride beside each metal atom, relaxed, undid that and relaxed again, and kept any form that was over 0.04 eV lower with no O–O or metal–metal bond. A wider search can still find lower ones. A sputtered or ALD film isn't made so, and its structure may differ.", "known_errors": "At 34 sites r²SCAN's search was repeated with twice the effort and another seed. Of their 60 forms, 49 kept their energy within 0.05 eV. Seven came out lower, by up to 0.4 eV (about 30% of r²SCAN's gap), and four higher, by up to 0.75. Forms in five compositions were relaxed again in cells eight times as large, in r²SCAN at the lower cutoff and with no new search. Some bare vacancies then gave their electrons to the band, and fell by 0.4 to 1.5 eV (30% of r²SCAN's gap or more), so the small cell can hold forms that a film wouldn't. They were all three neutral ones whose filled level lay within 0.3 eV of the conduction edge, three of 13 from there to 0.7, and seven of nine at +1 within 0.6, but none of 13 deeper forms. With electrons kept at the defect, 39 levels moved by 0.05 eV (root mean square; 4% of that gap), and 81 formation energies by 0.06, but 20 others, in which more than five atoms move over 0.5 Å, by 0.18 (15%). At the same structures, 16 r²SCAN levels differed in VASP by 0.04 eV, and 40 formation energies by 0.07 (root mean squares; 3 and 5% of the gap). From each method's conduction edge, 29 levels lay on average 0.57 eV higher in r²SCAN than in the RPA with G₀W₀'s edge, and 0.40 higher in HSE06 (19 and 14% of G₀W₀'s gap). DD-PBE0's and HISS's differed from the RPA's by 2 and 5% of it (root mean squares), though their gaps are 17% wider.", "lab_check": "We found no measured thermodynamic level or formation energy of this defect in an amorphous film, so those and their trends with composition are unchecked. HSE06's gap of amorphous InGaZnO₄ is 21% under measured ones, and DD-PBE0's and HISS's are 8 to 9% over.", "cell": {"atoms": "In7 Ga21 Zn42 O84", "side_Å": 12.38, "film's_density_g/cm³": 5.44}, "site": "cell 2, site 80 (InGaZn2), an O that was chosen at random, apart from its cell's others", "that_O_in_the_perfect_film": {"its_metals_(and_how_many_O_each_has)": "Ga at 1.85 Å (4 O), Zn at 1.96 Å (4 O), Zn at 2.05 Å (4 O), In at 2.63 Å (5 O)", "Bader_charge_e": -1.31, "electron's_potential_energy_over_the_mean_at_O_eV": 0.03, "atoms_within_3.5_Å_xyz": "O 0.00 0.00 0.00; Ga 1.60 -0.07 0.92; Zn -0.06 -1.75 -0.88; Zn 0.07 1.47 -1.43; In -2.58 0.17 -0.50; O 1.13 -1.36 2.19; O -1.97 -1.73 -1.14; O -1.66 1.06 -2.15; O 2.97 -0.44 -0.31; O 0.36 3.03 -0.25; O 2.27 1.39 1.79; O 1.68 1.28 -2.52; O 1.12 -1.97 -2.39; O -2.79 1.72 0.91"}, "cell's_gap_eV": {"r²SCAN": 1.45, "HSE06": 2.64, "DD-PBE0": 3.71, "HISS": 3.54, "HSE06, relaxed": 2.67}, "calculated_static_permittivity_in_the_correction": 11.7, "charges": [{"charge": "+2", "starting_structures": "31, of which 1 went to another place or bonding", "hydrogen_is": "one H on metal and a hydroxyl", "hydrogen": [{"nearest_O_Å": 2.678, "its_metals": "Ga at 1.73 Å (3 O), Zn at 1.85 Å (3 O), Zn at 2.15 Å (3 O)", "other_H_Å": 3.863, "Bader_charge_e": -0.48}, {"nearest_O_Å": 0.99, "next_O_Å": 1.81, "between_those_O_Å": 2.76, "nearest_O's_metals": "Zn at 1.92 Å (3 O), Zn at 2.04 Å (5 O)", "other_H_Å": 3.863, "Bader_charge_e": 0.61}], "from_the_chosen_site_Å": 1.81, "film's_change": {"furthest_move": "In by 0.88 Å", "move_over_0.5_Å": "1 In", "bonds_broken": "1 In–O", "bonds_made": "1 In–O"}, "atoms_within_3.5_Å_xyz": "Zn 0.93 0.58 -0.24; O -0.81 0.19 -0.95; H 1.16 -1.10 1.08; H -1.16 1.10 -1.08; O 1.18 2.00 1.03; O -1.07 -2.59 0.21; O 2.49 0.26 -1.28; In -2.21 -1.30 1.37; Zn 0.81 -2.77 0.36; Zn -0.76 -0.36 -2.91; O -2.13 0.55 2.24; Zn -0.22 2.30 2.30; Ga 2.55 -1.14 2.10", "H's_wavenumbers_cm⁻¹": [3268, 1339, 1154, 856, 853, 730], "formation_energy_eV": {"r²SCAN": 2.96, "HSE06": 3.26, "DD-PBE0": 4.18, "HISS": 4.22, "HSE06, relaxed": 3.28}, "of_which_the_images'_correction_in_r²SCAN_eV": 0.48, "to_add_for_a_free_energy_eV": {"for its H, against 0.05 bar of H₂": {"100 °C": 0.74}, "note": "Those two gases can't be in equilibrium together. In H₂, water sets a far lower potential for O, which wasn't calculated."}}, {"charge": "+1", "starting_structures": "2, of which 1 trapped their charge elsewhere in the film and 1 gave electrons to the conduction band", "no_form": "r²SCAN found none here, and the hybrids weren't tried."}, {"charge": "0", "starting_structures": "39", "hydrogen_is": "two H on metals", "hydrogen": [{"nearest_O_Å": 2.698, "its_metals": "Ga at 1.66 Å (3 O), Zn at 1.78 Å (3 O), Zn at 2.20 Å (3 O)", "other_H_Å": 2.33, "Bader_charge_e": -0.47}, {"nearest_O_Å": 2.466, "its_metals": "In at 1.72 Å (4 O)", "other_H_Å": 2.33, "Bader_charge_e": -0.36}], "from_the_chosen_site_Å": 0.62, "film's_change": {"furthest_move": "Zn by 1.21 Å", "move_over_0.5_Å": "3 Zn, 1 In and 4 O", "bonds_broken": "2 In–O and 5 Zn–O", "bonds_made": "1 In–O and 3 Zn–O"}, "H's_wavenumbers_cm⁻¹": [1763, 1619, 849, 783, 649, 520], "formation_energy_eV": {"r²SCAN": 4.04, "HSE06": 3.87, "DD-PBE0": 3.87, "HISS": 4.0, "HSE06, relaxed": 3.86}, "a_lower_form_one_hop_away": {"hop": "from two H on metals to one H on metal and a hydroxyl", "barrier_in_r²SCAN_eV": 0.72, "formation_energy_eV": {"r²SCAN": 3.54, "HSE06": 3.26, "DD-PBE0": 3.25, "HISS": 3.38, "HSE06, relaxed": 3.26}}, "to_add_for_a_free_energy_eV": {"note": "Those two gases can't be in equilibrium together. In H₂, water sets a far lower potential for O, which wasn't calculated."}}], "level_(+2/0)_from_the_conduction_edge_eV": {"r²SCAN": 0.54, "HSE06": 0.31, "DD-PBE0": -0.16, "HISS": -0.11, "HSE06, relaxed": 0.29}, "that_level_with_the_lower_forms_one_hop_away_eV": {"r²SCAN": 0.29, "HSE06": 0.0, "DD-PBE0": -0.46, "HISS": -0.42, "HSE06, relaxed": -0.01}, "stable_charge_at_the_conduction_edge,_before_any_hop": {"r²SCAN": "+2", "HSE06": "+2", "DD-PBE0": "0", "HISS": "0", "HSE06, relaxed": "+2"}, "those_methods_agree_on_it": false, "formation_energy_of_this_site's_vacancy_with_no_H,_before_any_settling_elsewhere,_by_charge_eV": {"+2": {"r²SCAN": 3.45, "HSE06": 3.67, "DD-PBE0": 4.61, "HISS": 4.63, "HSE06, relaxed": 3.71}, "0": {"r²SCAN": 3.87, "HSE06": 3.68, "DD-PBE0": 3.76, "HISS": 4.11, "HSE06, relaxed": 3.68}}, "energy_of_filling_it_from_H₂,_for_each_H,_with_electrons_at_the_conduction_edge_eV": {"from charge 0 to 0": {"r²SCAN": 0.09, "HSE06": 0.09, "DD-PBE0": 0.05, "HISS": -0.06, "HSE06, relaxed": 0.09}, "from charge +2 to 0": {"r²SCAN": 0.29, "HSE06": 0.1, "DD-PBE0": -0.37, "HISS": -0.31, "HSE06, relaxed": 0.08}}, "notes": ["At charge 0, the film doesn't go back once the defect is undone, but in r²SCAN stays 0.33 eV over where it began.", "In relaxed HSE06, the other charge is the stable one after that hop."], "note_on_the_runs": "A run of rough relaxations has up to four, with the time of all and the steps of the longest.", "run_times": ["rough r²SCAN relaxations of a search, in our DFT code, 21 runs (154 to 155 atoms): 30 to 445 s each on 8 vCPUs (AMD EPYC).", "relaxations with a learned potential, and not DFT, 2 runs (155 atoms): 3 to 6 s each on one shared H100.", "rough r²SCAN relaxations of a search, in our DFT code, 9 runs (154 to 155 atoms): 69 to 2,803 s each on 4 vCPUs (AMD EPYC, Intel Xeon).", "r²SCAN relaxation and single point, in our DFT code, 3 runs (154 to 155 atoms): 123 to 710 s each on 8 vCPUs (AMD EPYC, Intel Xeon).", "single points in HSE06, DD-PBE0, HISS, with the search for lower states, in our DFT code, 2 runs (155 atoms): 37 to 46 s each on one H100.", "HSE06 relaxation and single point, in our DFT code, 2 runs (155 atoms): 24 to 28 s each on one H100.", "r²SCAN force constants by finite differences, in our DFT code, 3 runs (154 to 155 atoms): 166 to 657 s each on 8 vCPUs (AMD EPYC, Intel Xeon).", "the molecule O₂ in each method, in our DFT code (2 atoms): 270 s on 8 vCPUs (AMD EPYC).", "the molecule H₂ in each method, in our DFT code (2 atoms): 46 s on one H200.", "r²SCAN relaxation and single point, in our DFT code (154 atoms): 11 s on one H200.", "single points in HSE06, DD-PBE0, HISS, with the search for lower states, in our DFT code (154 atoms): 33 s on one H200.", "HSE06 relaxation and single point, in our DFT code (154 atoms): 37 s on one H200.", "single points in r²SCAN, HSE06, DD-PBE0, HISS, with the search for lower states, in our DFT code (154 atoms): 103 s on one H200.", "single points in HSE06, with the search for lower states, in our DFT code (154 atoms): 30 s on one H200."]}